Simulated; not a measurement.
{"series": "a molecule that passivates one dangling bond and frees an H atom (at H99, a dangling bond on Ge, backed by three Ge) in a stack of SiO₂ on Ge(001), by the molecule", "what_changes": "the molecule", "about": "These values are gathered from the members' own records, and the series may have further members that aren't given here. A pair of members is compared in the methods that have both. The methods disagree on it if two put it in opposite orders, each by more than any stated margin, and it's otherwise too close to tell if one is within that margin. Signs are counted likewise. A percentage is null where the mean size is within the margin. Agreement between methods doesn't show that they're right.", "quantities": [{"quantity": "the barrier from the start, in eV", "methods_and_checks": ["Plane-wave PAW DFT, with waves that fade out about a cutoff of 510 eV and end at 561, the one k-point (¼, ¼, ¼) and 0.01 eV of Gaussian smearing. A learned potential proposed each route, and r²SCAN and HSE06 each relaxed its ends and its elastic band, unless a member's note says otherwise. The other hybrids are single points on HSE06's path, and the other functionals on r²SCAN's. Each member has its own lowest route, so the partner atoms can differ, as well as what the series changes. A route has a start and an end. Each is this route's own local minimum, with the reactants or the products side by side, and their lowest form can lie well under it. A site alone was relaxed once from the clean stack's structure, with no search for lower forms. Against 10 measured activation energies of H₂'s reaction with dangling bonds and of the H's loss, with zero-point terms, HSE06 was 0.35 eV off on average (16% of their size). That missed our marks, but beat predicting no change between like cases. The others' mean misses were: HISS 0.36 eV (17%), r²SCAN 0.39 eV (18%). At the Si and Ge of a channel, its barriers counted from H₂ in the gas were on average 0.33 eV too low (21%), and its energies to free an H atom 0.48 eV too high (18%). Some of the measured barriers count from H₂ dissolved in the oxide, which could move that first error by 0.1 eV (6%) either way. Those are all in Si, SiGe, SiC or SiO₂, and no other material's, passivant's or step's energy was checked."], "members": [{"member": "HF"}, {"member": "H₂", "note": "In r²SCAN the end reacted as it relaxed, so it was relaxed again with H202–H203 held apart, at about a learned potential's distance. It is no minimum, and energies that count from it depend on that distance. In r²SCAN the program warned that the band's barrier is doubtful. In r²SCAN no point of the path is higher than its end, which stands for the top.", "HSE06": 1.49, "HISS": 1.4, "LC-ωPBE": 1.28, "r²SCAN": 1.53, "r²SCAN+rVV10": 1.51, "RPBE": 1.81}, {"member": "H₂O", "note": "In HSE06 and r²SCAN the H that is given off ends bonded to Ge1, and not as a free atom. In HSE06 and r²SCAN the top still has the end's bonds unstretched. They change between other images, where a top of their own wasn't climbed, and could be higher.", "HSE06": 1.86, "HISS": 1.84, "LC-ωPBE": 1.74, "r²SCAN": 1.72, "r²SCAN+rVV10": 1.71, "RPBE": 2.04}]}, {"quantity": "the reverse barrier, in eV", "methods_and_checks": ["Plane-wave PAW DFT, with waves that fade out about a cutoff of 510 eV and end at 561, the one k-point (¼, ¼, ¼) and 0.01 eV of Gaussian smearing. A learned potential proposed each route, and r²SCAN and HSE06 each relaxed its ends and its elastic band, unless a member's note says otherwise. The other hybrids are single points on HSE06's path, and the other functionals on r²SCAN's. Each member has its own lowest route, so the partner atoms can differ, as well as what the series changes. A route has a start and an end. Each is this route's own local minimum, with the reactants or the products side by side, and their lowest form can lie well under it. A site alone was relaxed once from the clean stack's structure, with no search for lower forms. Against 10 measured activation energies of H₂'s reaction with dangling bonds and of the H's loss, with zero-point terms, HSE06 was 0.35 eV off on average (16% of their size). That missed our marks, but beat predicting no change between like cases. The others' mean misses were: HISS 0.36 eV (17%), r²SCAN 0.39 eV (18%). At the Si and Ge of a channel, its barriers counted from H₂ in the gas were on average 0.33 eV too low (21%), and its energies to free an H atom 0.48 eV too high (18%). Some of the measured barriers count from H₂ dissolved in the oxide, which could move that first error by 0.1 eV (6%) either way. Those are all in Si, SiGe, SiC or SiO₂, and no other material's, passivant's or step's energy was checked."], "members": [{"member": "HF", "HSE06": 0.48, "HISS": 0.65, "LC-ωPBE": 0.8, "r²SCAN": 0.35, "r²SCAN+rVV10": 0.35, "RPBE": 0.24}, {"member": "H₂", "note": "In r²SCAN the end reacted as it relaxed, so it was relaxed again with H202–H203 held apart, at about a learned potential's distance. It is no minimum, and energies that count from it depend on that distance. In r²SCAN the program warned that the band's barrier is doubtful. In r²SCAN no point of the path is higher than its end, which stands for the top.", "HSE06": 0.03, "HISS": 0.05, "LC-ωPBE": 0.09, "r²SCAN": 0.0, "r²SCAN+rVV10": 0.0, "RPBE": 0.0}, {"member": "H₂O", "note": "In HSE06 and r²SCAN the H that is given off ends bonded to Ge1, and not as a free atom. In HSE06 and r²SCAN the top still has the end's bonds unstretched. They change between other images, where a top of their own wasn't climbed, and could be higher.", "HSE06": 0.66, "HISS": 0.7, "LC-ωPBE": 0.76, "r²SCAN": 0.67, "r²SCAN+rVV10": 0.67, "RPBE": 0.64}], "agreement": {"margin": 0.05, "all methods": {"on_each_member's_sign": {"agree": 2, "disagree": 0, "too_close_to_tell": 1}, "on_each_pair's_order": {"agree": 2, "disagree": 0, "too_close_to_tell": 1}}, "HISS against HSE06": {"on_each_member's_sign": {"agree": 2, "disagree": 0, "too_close_to_tell": 1}, "on_each_pair's_order": {"agree": 2, "disagree": 0, "too_close_to_tell": 1}, "mean_difference": 0.0767, "mean_absolute_difference_as_percent_of_the_mean_size": 19.7, "mean_absolute_difference_in_changes_between_members_as_percent_of_their_mean_size": 23.8}, "LC-ωPBE against HSE06": {"on_each_member's_sign": {"agree": 2, "disagree": 0, "too_close_to_tell": 1}, "on_each_pair's_order": {"agree": 2, "disagree": 0, "too_close_to_tell": 1}, "mean_difference": 0.16, "mean_absolute_difference_as_percent_of_the_mean_size": 41.0, "mean_absolute_difference_in_changes_between_members_as_percent_of_their_mean_size": 41.3}, "r²SCAN against HSE06": {"on_each_member's_sign": {"agree": 2, "disagree": 0, "too_close_to_tell": 1}, "on_each_pair's_order": {"agree": 3, "disagree": 0}, "mean_difference": -0.05, "mean_absolute_difference_as_percent_of_the_mean_size": 14.5, "mean_absolute_difference_in_changes_between_members_as_percent_of_their_mean_size": 22.2}, "r²SCAN+rVV10 against HSE06": {"on_each_member's_sign": {"agree": 2, "disagree": 0, "too_close_to_tell": 1}, "on_each_pair's_order": {"agree": 3, "disagree": 0}, "mean_difference": -0.05, "mean_absolute_difference_as_percent_of_the_mean_size": 14.5, "mean_absolute_difference_in_changes_between_members_as_percent_of_their_mean_size": 22.2}, "RPBE against HSE06": {"on_each_member's_sign": {"agree": 2, "disagree": 0, "too_close_to_tell": 1}, "on_each_pair's_order": {"agree": 3, "disagree": 0}, "mean_difference": -0.0967, "mean_absolute_difference_as_percent_of_the_mean_size": 24.8, "mean_absolute_difference_in_changes_between_members_as_percent_of_their_mean_size": 34.9}}}, {"quantity": "the reaction energy, in eV", "methods_and_checks": ["Plane-wave PAW DFT, with waves that fade out about a cutoff of 510 eV and end at 561, the one k-point (¼, ¼, ¼) and 0.01 eV of Gaussian smearing. A learned potential proposed each route, and r²SCAN and HSE06 each relaxed its ends and its elastic band, unless a member's note says otherwise. The other hybrids are single points on HSE06's path, and the other functionals on r²SCAN's. Each member has its own lowest route, so the partner atoms can differ, as well as what the series changes. A route has a start and an end. Each is this route's own local minimum, with the reactants or the products side by side, and their lowest form can lie well under it. A site alone was relaxed once from the clean stack's structure, with no search for lower forms. Against 10 measured activation energies of H₂'s reaction with dangling bonds and of the H's loss, with zero-point terms, HSE06 was 0.35 eV off on average (16% of their size). That missed our marks, but beat predicting no change between like cases. The others' mean misses were: HISS 0.36 eV (17%), r²SCAN 0.39 eV (18%). At the Si and Ge of a channel, its barriers counted from H₂ in the gas were on average 0.33 eV too low (21%), and its energies to free an H atom 0.48 eV too high (18%). Some of the measured barriers count from H₂ dissolved in the oxide, which could move that first error by 0.1 eV (6%) either way. Those are all in Si, SiGe, SiC or SiO₂, and no other material's, passivant's or step's energy was checked."], "members": [{"member": "HF", "HSE06": 1.87, "HISS": 1.77, "LC-ωPBE": 1.54, "r²SCAN": 1.83, "r²SCAN+rVV10": 1.81, "RPBE": 2.08}, {"member": "H₂", "note": "In r²SCAN the end reacted as it relaxed, so it was relaxed again with H202–H203 held apart, at about a learned potential's distance. It is no minimum, and energies that count from it depend on that distance. In r²SCAN the program warned that the band's barrier is doubtful. In r²SCAN no point of the path is higher than its end, which stands for the top.", "HSE06": 1.46, "HISS": 1.35, "LC-ωPBE": 1.19, "r²SCAN": 1.53, "r²SCAN+rVV10": 1.51, "RPBE": 1.81}, {"member": "H₂O", "note": "In HSE06 and r²SCAN the H that is given off ends bonded to Ge1, and not as a free atom. In HSE06 and r²SCAN the top still has the end's bonds unstretched. They change between other images, where a top of their own wasn't climbed, and could be higher.", "HSE06": 1.2, "HISS": 1.13, "LC-ωPBE": 0.98, "r²SCAN": 1.06, "r²SCAN+rVV10": 1.04, "RPBE": 1.41}], "agreement": {"margin": 0.05, "all methods": {"on_each_member's_sign": {"agree": 3, "disagree": 0}, "on_each_pair's_order": {"agree": 3, "disagree": 0}}, "HISS against HSE06": {"on_each_member's_sign": {"agree": 3, "disagree": 0}, "on_each_pair's_order": {"agree": 3, "disagree": 0}, "mean_difference": -0.0933, "mean_absolute_difference_as_percent_of_the_mean_size": 6.2, "mean_absolute_difference_in_changes_between_members_as_percent_of_their_mean_size": 6.0}, "LC-ωPBE against HSE06": {"on_each_member's_sign": {"agree": 3, "disagree": 0}, "on_each_pair's_order": {"agree": 3, "disagree": 0}, "mean_difference": -0.273, "mean_absolute_difference_as_percent_of_the_mean_size": 18.1, "mean_absolute_difference_in_changes_between_members_as_percent_of_their_mean_size": 16.4}, "r²SCAN against HSE06": {"on_each_member's_sign": {"agree": 3, "disagree": 0}, "on_each_pair's_order": {"agree": 3, "disagree": 0}, "mean_difference": -0.0367, "mean_absolute_difference_as_percent_of_the_mean_size": 5.5, "mean_absolute_difference_in_changes_between_members_as_percent_of_their_mean_size": 31.3}, "r²SCAN+rVV10 against HSE06": {"on_each_member's_sign": {"agree": 3, "disagree": 0}, "on_each_pair's_order": {"agree": 3, "disagree": 0}, "mean_difference": -0.0567, "mean_absolute_difference_as_percent_of_the_mean_size": 6.0, "mean_absolute_difference_in_changes_between_members_as_percent_of_their_mean_size": 31.3}, "RPBE against HSE06": {"on_each_member's_sign": {"agree": 3, "disagree": 0}, "on_each_pair's_order": {"agree": 3, "disagree": 0}, "mean_difference": 0.257, "mean_absolute_difference_as_percent_of_the_mean_size": 17.0, "mean_absolute_difference_in_changes_between_members_as_percent_of_their_mean_size": 20.9}}}, {"quantity": "the top's height over the separated reactants, with the site neutral, any molecule in the gas and any carrier at the band edge of Ge, in eV", "methods_and_checks": ["Plane-wave PAW DFT, with waves that fade out about a cutoff of 510 eV and end at 561, the one k-point (¼, ¼, ¼) and 0.01 eV of Gaussian smearing. A learned potential proposed each route, and r²SCAN and HSE06 each relaxed its ends and its elastic band, unless a member's note says otherwise. The other hybrids are single points on HSE06's path, and the other functionals on r²SCAN's. Each member has its own lowest route, so the partner atoms can differ, as well as what the series changes. A route has a start and an end. Each is this route's own local minimum, with the reactants or the products side by side, and their lowest form can lie well under it. A site alone was relaxed once from the clean stack's structure, with no search for lower forms. Against 10 measured activation energies of H₂'s reaction with dangling bonds and of the H's loss, with zero-point terms, HSE06 was 0.35 eV off on average (16% of their size). That missed our marks, but beat predicting no change between like cases. The others' mean misses were: HISS 0.36 eV (17%), r²SCAN 0.39 eV (18%). At the Si and Ge of a channel, its barriers counted from H₂ in the gas were on average 0.33 eV too low (21%), and its energies to free an H atom 0.48 eV too high (18%). Some of the measured barriers count from H₂ dissolved in the oxide, which could move that first error by 0.1 eV (6%) either way. Those are all in Si, SiGe, SiC or SiO₂, and no other material's, passivant's or step's energy was checked."], "members": [{"member": "HF"}, {"member": "H₂", "note": "In r²SCAN the end reacted as it relaxed, so it was relaxed again with H202–H203 held apart, at about a learned potential's distance. It is no minimum, and energies that count from it depend on that distance. In r²SCAN the program warned that the band's barrier is doubtful. In r²SCAN no point of the path is higher than its end, which stands for the top.", "HSE06": 1.47, "HISS": 1.37, "LC-ωPBE": 1.27, "r²SCAN": 1.49, "r²SCAN+rVV10": 1.39, "RPBE": 1.84}, {"member": "H₂O", "note": "In HSE06 and r²SCAN the H that is given off ends bonded to Ge1, and not as a free atom. In HSE06 and r²SCAN the top still has the end's bonds unstretched. They change between other images, where a top of their own wasn't climbed, and could be higher.", "HSE06": 1.53, "HISS": 1.52, "LC-ωPBE": 1.53, "r²SCAN": 1.26, "r²SCAN+rVV10": 1.09, "RPBE": 1.86}]}, {"quantity": "the reaction energy between the separated reactants and products, in eV", "methods_and_checks": ["Plane-wave PAW DFT, with waves that fade out about a cutoff of 510 eV and end at 561, the one k-point (¼, ¼, ¼) and 0.01 eV of Gaussian smearing. A learned potential proposed each route, and r²SCAN and HSE06 each relaxed its ends and its elastic band, unless a member's note says otherwise. The other hybrids are single points on HSE06's path, and the other functionals on r²SCAN's. Each member has its own lowest route, so the partner atoms can differ, as well as what the series changes. A route has a start and an end. Each is this route's own local minimum, with the reactants or the products side by side, and their lowest form can lie well under it. A site alone was relaxed once from the clean stack's structure, with no search for lower forms. Against 10 measured activation energies of H₂'s reaction with dangling bonds and of the H's loss, with zero-point terms, HSE06 was 0.35 eV off on average (16% of their size). That missed our marks, but beat predicting no change between like cases. The others' mean misses were: HISS 0.36 eV (17%), r²SCAN 0.39 eV (18%). At the Si and Ge of a channel, its barriers counted from H₂ in the gas were on average 0.33 eV too low (21%), and its energies to free an H atom 0.48 eV too high (18%). Some of the measured barriers count from H₂ dissolved in the oxide, which could move that first error by 0.1 eV (6%) either way. Those are all in Si, SiGe, SiC or SiO₂, and no other material's, passivant's or step's energy was checked."], "members": [{"member": "HF", "HSE06": 1.57, "HISS": 1.47, "LC-ωPBE": 1.29, "r²SCAN": 1.5, "r²SCAN+rVV10": 1.43, "RPBE": 1.81}, {"member": "H₂", "note": "In r²SCAN the end reacted as it relaxed, so it was relaxed again with H202–H203 held apart, at about a learned potential's distance. It is no minimum, and energies that count from it depend on that distance. In r²SCAN the program warned that the band's barrier is doubtful. In r²SCAN no point of the path is higher than its end, which stands for the top.", "HSE06": 1.44, "HISS": 1.32, "LC-ωPBE": 1.18, "r²SCAN": 1.56, "r²SCAN+rVV10": 1.53, "RPBE": 1.77}], "agreement": {"margin": 0.05, "all methods": {"on_each_member's_sign": {"agree": 2, "disagree": 0}, "on_each_pair's_order": {"agree": 0, "disagree": 1}}, "HISS against HSE06": {"on_each_member's_sign": {"agree": 2, "disagree": 0}, "on_each_pair's_order": {"agree": 1, "disagree": 0}, "mean_difference": -0.11, "mean_absolute_difference_as_percent_of_the_mean_size": 7.3, "mean_absolute_difference_in_changes_between_members_as_percent_of_their_mean_size": 15.4}, "LC-ωPBE against HSE06": {"on_each_member's_sign": {"agree": 2, "disagree": 0}, "on_each_pair's_order": {"agree": 1, "disagree": 0}, "mean_difference": -0.27, "mean_absolute_difference_as_percent_of_the_mean_size": 17.9, "mean_absolute_difference_in_changes_between_members_as_percent_of_their_mean_size": 15.4}, "r²SCAN against HSE06": {"on_each_member's_sign": {"agree": 2, "disagree": 0}, "on_each_pair's_order": {"agree": 0, "disagree": 1}, "mean_difference": 0.025, "mean_absolute_difference_as_percent_of_the_mean_size": 6.3, "mean_absolute_difference_in_changes_between_members_as_percent_of_their_mean_size": 146.2}, "r²SCAN+rVV10 against HSE06": {"on_each_member's_sign": {"agree": 2, "disagree": 0}, "on_each_pair's_order": {"agree": 0, "disagree": 1}, "mean_difference": -0.025, "mean_absolute_difference_as_percent_of_the_mean_size": 7.6, "mean_absolute_difference_in_changes_between_members_as_percent_of_their_mean_size": 176.9}, "RPBE against HSE06": {"on_each_member's_sign": {"agree": 2, "disagree": 0}, "on_each_pair's_order": {"agree": 0, "disagree": 0, "too_close_to_tell": 1}, "mean_difference": 0.285, "mean_absolute_difference_as_percent_of_the_mean_size": 18.9, "mean_absolute_difference_in_changes_between_members_as_percent_of_their_mean_size": 69.2}}}]}